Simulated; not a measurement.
{"formula": "ScMoF6", "space_group": "Fm-3m", "property": "quasiparticle band gap", "method": {"name": "G₀W₀ from r²SCAN, without phonons or spin–orbit coupling, but for the values that name the coupling", "program": "VASP 6.6.1", "known_error": "We have no test on such magnets, and in our tests on 16 magnetic insulators of 3d metals, G₀W₀ from r²SCAN missed the measured gap, mostly an optical one, by 0.35 eV on average and by 1.1 at worst, and was usually too narrow."}, "notes": ["The d orbitals of Mo are filled as in the ground state, but neither r²SCAN nor G₀W₀ has a U.", "Whether the gap is direct is judged in the zone of the magnetic cell, which is twice as large as the crystal's primitive cell and folds its bands.", "Excitations within a partly filled d shell can absorb light far below this gap.", "VASP gives the quasiparticle levels, in the ground state's magnetic order, and our own scripts extrapolate them in k-points and basis and interpolate them between k-points.", "The remaining notes are on the crystal's structure and ground state.", "The gap in r²SCAN+U may be too narrow, but a U on Mo or W can also open a gap in a crystal that is really a metal.", "r²SCAN+U can choose the wrong magnetic order, or give one to a crystal that really has none."], "values": {"band_gap_eV": 5.71, "gap_type": "indirect, but nearly direct", "least_direct_gap_eV": 5.84, "numerical_error_eV": 0.17, "band_gap_with_spin_orbit_eV": 5.71, "band_gap_in_r²SCAN_eV": 2.51, "quasiparticle_weight_at_valence_top": 0.77, "quasiparticle_weight_at_conduction_bottom": 0.78}, "structure": {"cell": {"a": 8.139}, "sites": [["Sc", "4a", 0, 0, 0], ["Mo", "4b", 0.5, 0.5, 0.5], ["F", "24e", 0.2471, 0, 0]], "relaxed_in": "r²SCAN+U (U = 2.7 eV on Mo)", "starting_structure": "a calculated one, made by putting other elements into a structure from the Materials Project or the Crystallography Open Database and relaxing it with the learned potential PET-OMat"}, "ground_state": {"method": "r²SCAN+U", "program": "our DFT code", "energy_above_hull_meV_per_atom": 6, "band_gap_eV": 4.15, "magnetic_order": "antiferromagnetic"}, "notes_on_the_results": {"notes": ["By their charge within the atoms' spheres, the states at the top are 68% Mo d and 18% F p, and those at the bottom 44% Mo d and 30% Sc d. In these runs r²SCAN's own gap is 2.51 eV. The electrons' permittivity ε∞, in the RPA on r²SCAN's orbitals, is 2.3 on the finest mesh. The quasiparticles' weights Z are 0.77 at the top and 0.78 at the bottom.", "Convergence: meshes of 2 and 8 k-points, with the screening and the empty bands cut off at 100 eV, put the two edge states 5.68 eV apart. Extrapolating the mesh changes that by 0.00 eV, and extrapolating the basis by +0.03 eV. These steps are numerical, and only their sum is G₀W₀'s gap. The basis's effect was found on a coarse mesh, in the chemical cell with parallel spins, with cutoffs of up to 400 eV, and carried to these states by a fit on their orbitals. The gap's numerical error is about ±0.17 eV, mostly from the basis.", "With spin–orbit coupling and the spins along c, the gap is 5.71 eV. The shifts are those of like states in PBEsol+U, at the edges' k-points and others near them in energy. They are found in a fixed potential, so any reordering of the d orbitals is left out. Self-consistent r²SCAN+U was tried first, but didn't finish, or didn't reach this state or find its like levels."]}, "run_times": {"this_property": ["VASP, G₀W₀@r²SCAN quasiparticle energies with ground states in r²SCAN+U and r²SCAN, 4 runs (spin-polarised): from 2.1 min (8 atoms, 4 k-points, 336 bands, 100 eV screening cutoff) to 25 min (16 atoms, 2×2×2 k-mesh, 672 bands, 100 eV screening cutoff) on 16 vCPUs, summing to 45 min.", "VASP, G₀W₀@r²SCAN quasiparticle energies with ground states in r²SCAN+U and r²SCAN (8 atoms, 4 k-points, 2,496 bands, 400 eV screening cutoff, spin-polarised): 37 min on 32 vCPUs (Intel Xeon).", "VASP, r²SCAN+U band energies with and without spin–orbit coupling, including ground states in r²SCAN+U and r²SCAN, with its SCF unconverged (16 atoms, 2 k-points, spin-polarised): 30 min on 16 vCPUs (AMD EPYC).", "VASP, PBEsol+U band energies with and without spin–orbit coupling, including ground states in r²SCAN+U, r²SCAN and PBEsol+U (16 atoms, 2 k-points, spin-polarised): 4.0 min on 16 vCPUs (AMD EPYC).", "Together these used 41 vCPU-hours."]}}